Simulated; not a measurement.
{"series": "Gases in amorphous Si₄O₅N₂", "what_changes": "the gas", "about": "These values are gathered from the members' own records, and the series may have further members that aren't given here. A pair of members is compared in the methods that have both. The methods disagree on it if two put it in opposite orders, each by more than any stated margin, and it's otherwise too close to tell if one is within that margin. Signs are counted likewise. A percentage is null where the mean size is within the margin. Agreement between methods doesn't show that they're right.", "quantities": [{"quantity": "the energy of solution at the lowest site, above the free gas, in eV", "methods_and_checks": ["Plane-wave PAW DFT in VASP 6.6.1, at Γ, as medians over up to five periodic amorphous cells of about 100 to 150 atoms, each with one whole, neutral molecule or atom of the gas. The cells were quenched by a learned potential, or built by bond switching with an assumed chemistry, and then relaxed by DFT. A learned potential proposed the sites and paths, with N₂ standing in for O₂ and NO, and r²SCAN+rVV10 converged those that decide. The other methods are single points at its structures, and r²SCAN alone lacks long-range dispersion. There is no zero-point or thermal term. Only the whole gas is followed. One that reacts with a film may be held more tightly, or pass through in another form, which these values leave out. r²SCAN+rVV10's medians, with zero-point energy, were compared with measurements by marks that were set beforehand. For He, Ne, H₂, O₂, Ar and N₂ in plain, melt-quenched amorphous SiO₂ they're 0.07 eV from silica glass's heats of solution on average, and five bind too strongly. That passes the mark of 0.1 eV, but is 64% of their mean size, so it shows little more than that they're small. SiO₂ of ordinary density that was built by bond switching does the same. No other member was checked."], "members": [{"member": "He", "note": "In 5 of 5 cells, r²SCAN+rVV10 gives -0.04, -0.04, -0.04, -0.03 and -0.04.", "r²SCAN+rVV10": -0.04, "rev-vdW-DF2": -0.05, "PBE0-D3(BJ)": -0.04, "r²SCAN": 0.01}, {"member": "Ne", "note": "In 5 of 5 cells, r²SCAN+rVV10 gives -0.16, -0.15, -0.17, -0.15 and -0.16.", "r²SCAN+rVV10": -0.16, "rev-vdW-DF2": -0.09, "PBE0-D3(BJ)": -0.07, "r²SCAN": -0.05}, {"member": "Ar", "note": "In 5 of 5 cells, r²SCAN+rVV10 gives -0.27, -0.03, -0.28, -0.03 and -0.10.", "r²SCAN+rVV10": -0.1, "rev-vdW-DF2": -0.02, "PBE0-D3(BJ)": -0.04, "r²SCAN": 0.15}, {"member": "Kr", "note": "In 5 of 5 cells, r²SCAN+rVV10 gives -0.28, 0.13, -0.29, 0.14 and 0.03.", "r²SCAN+rVV10": 0.03, "rev-vdW-DF2": 0.12, "PBE0-D3(BJ)": 0.04, "r²SCAN": 0.35}, {"member": "Xe", "note": "In 5 of 5 cells, r²SCAN+rVV10 gives -0.19, 0.25, -0.20, 0.57 and 0.38.", "r²SCAN+rVV10": 0.25, "rev-vdW-DF2": 0.38, "PBE0-D3(BJ)": 0.24, "r²SCAN": 0.7}, {"member": "H₂", "note": "In 5 of 5 cells, r²SCAN+rVV10 gives -0.15, -0.13, -0.15, -0.11 and -0.12.", "r²SCAN+rVV10": -0.13, "rev-vdW-DF2": -0.12, "PBE0-D3(BJ)": -0.14, "r²SCAN": -0.03}, {"member": "HF", "note": "In 5 of 5 cells, r²SCAN+rVV10 gives -0.59, -0.54, -0.59, -0.67 and -0.60. Doubts: the gas sometimes reacted with the film in DFT.", "rev-vdW-DF2": -0.5, "PBE0-D3(BJ)": -0.48, "r²SCAN": -0.43}, {"member": "H₂O", "note": "In 5 of 5 cells, r²SCAN+rVV10 gives -0.63, -0.70, -0.58, -0.81 and -1.16. Doubts: the gas sometimes reacted with the film in DFT.", "r²SCAN+rVV10": -0.7, "rev-vdW-DF2": -0.58, "r²SCAN": -0.48}, {"member": "NH₃", "r²SCAN+rVV10": -1.09, "rev-vdW-DF2": -1.06, "PBE0-D3(BJ)": -1.03, "r²SCAN": -0.8}, {"member": "CH₄", "note": "In 5 of 5 cells, r²SCAN+rVV10 gives -0.31, 0.09, -0.32, -0.01 and -0.10.", "r²SCAN+rVV10": -0.1, "rev-vdW-DF2": 0.0, "PBE0-D3(BJ)": -0.1}, {"member": "CO", "note": "In 5 of 5 cells, r²SCAN+rVV10 gives -0.30, -0.15, -0.34, -0.19 and -0.16. Doubts: the gas sometimes reacted with the film in the learned potential; a relaxation failed.", "r²SCAN+rVV10": -0.19, "rev-vdW-DF2": -0.07, "PBE0-D3(BJ)": -0.16, "r²SCAN": 0.11}, {"member": "N₂", "note": "In 5 of 5 cells, r²SCAN+rVV10 gives -0.28, -0.09, -0.31, -0.11 and -0.10.", "r²SCAN+rVV10": -0.11, "rev-vdW-DF2": -0.04, "PBE0-D3(BJ)": -0.07, "r²SCAN": 0.18}, {"member": "NO", "note": "In 5 of 5 cells, r²SCAN+rVV10 gives -0.38, -0.28, -0.38, -0.34 and -0.23. Doubts: a relaxation is unfinished.", "r²SCAN+rVV10": -0.34, "rev-vdW-DF2": -0.24, "PBE0-D3(BJ)": -0.21, "r²SCAN": -0.04}, {"member": "O₂", "note": "In 5 of 5 cells, r²SCAN+rVV10 gives -0.31, -0.22, -0.33, -0.25 and -0.22.", "r²SCAN+rVV10": -0.25, "rev-vdW-DF2": -0.12, "PBE0-D3(BJ)": -0.09, "r²SCAN": 0.02}, {"member": "HCl", "note": "In 5 of 5 cells, r²SCAN+rVV10 gives -0.48, -0.20, -0.49, -0.29 and -0.22. Doubts: the gas sometimes reacted with the film in the learned potential.", "r²SCAN+rVV10": -0.29, "rev-vdW-DF2": -0.21, "r²SCAN": 0.04}, {"member": "CO₂", "note": "In 5 of 5 cells, r²SCAN+rVV10 gives -0.54, -0.46, -0.52, -0.40 and -0.36. Doubts: the gas sometimes reacted with the film in the learned potential.", "r²SCAN+rVV10": -0.46, "PBE0-D3(BJ)": -0.34, "r²SCAN": -0.08}, {"member": "Cl₂", "note": "In 5 of 5 cells, r²SCAN+rVV10 gives -0.51, 0.04, -0.51, -0.17 and 0.02. Doubts: the gas sometimes reacted with the film in the learned potential.", "r²SCAN+rVV10": -0.17, "rev-vdW-DF2": -0.01, "PBE0-D3(BJ)": -0.12, "r²SCAN": 0.35}]}, {"quantity": "the barrier to permeation, which is the highest energy on the lowest endless path minus the free gas's, in eV", "methods_and_checks": ["Plane-wave PAW DFT in VASP 6.6.1, at Γ, as medians over up to five periodic amorphous cells of about 100 to 150 atoms, each with one whole, neutral molecule or atom of the gas. The cells were quenched by a learned potential, or built by bond switching with an assumed chemistry, and then relaxed by DFT. A learned potential proposed the sites and paths, with N₂ standing in for O₂ and NO, and r²SCAN+rVV10 converged those that decide. The other methods are single points at its structures, and r²SCAN alone lacks long-range dispersion. There is no zero-point or thermal term. Only the whole gas is followed. One that reacts with a film may be held more tightly, or pass through in another form, which these values leave out. r²SCAN+rVV10's medians, with zero-point energy, were compared with measurements by marks that were set beforehand. Plain, melt-quenched amorphous SiO₂ passes, against silica glass. For He, Ne, H₂, O₂, Ar and N₂ the barriers to diffusion are off by 0.11 eV (14%) on average, and the permeabilities, at 200 to 1,000 °C, by a factor of 5. With Kr too, the permeabilities' activation energies are off by 0.16 eV (19%). Ar's barriers are too high, and O₂'s and N₂'s too low. SiO₂ of ordinary density that was built by bond switching is too open: its permeabilities are about 30 times too high, and their activation energies just miss their mark of 25%. A looser set of four barriers to diffusion, whose real films may differ from these cells, is off by 44%, and misses its mark of 35%. He's in amorphous ZrSiO₄ is within 1%, and water's is too low by under 10% in SiO₂ and by about a quarter in porous SiCOH, but H₂'s in hydrogenated carbon is six times too high. Against membranes that probably have pores or defects, with no mark, the activation energies of He and H₂ in SiC:H are six to eight times too high, and in the most methylated SiCOH, He's is about 20% too high and CO₂'s a third of the measured one. So a deposited film may pass a gas far more easily than these cells do. No other member was checked."], "members": [{"member": "He", "note": "In 5 of 5 cells, r²SCAN+rVV10 gives 0.37, 0.46, 0.33, 0.61 and 0.20.", "r²SCAN+rVV10": 0.37, "rev-vdW-DF2": 0.41, "PBE0-D3(BJ)": 0.38}, {"member": "Ne", "note": "In 5 of 5 cells, r²SCAN+rVV10 gives 0.65, 0.74, 0.49, 0.95 and 0.29. Doubts: a cell's value is only a lower bound.", "rev-vdW-DF2": 0.8, "PBE0-D3(BJ)": 0.82, "r²SCAN": 0.78}, {"member": "Ar", "note": "In 5 of 5 cells, r²SCAN+rVV10 gives 2.15, 2.52, 1.71, 2.98 and 1.35.", "r²SCAN+rVV10": 2.15, "rev-vdW-DF2": 2.15, "PBE0-D3(BJ)": 2.24, "r²SCAN": 2.42}, {"member": "Kr", "note": "In 5 of 5 cells, r²SCAN+rVV10 gives 3.03, 3.49, 2.52, 3.81 and 1.89.", "r²SCAN+rVV10": 3.03, "rev-vdW-DF2": 2.95, "PBE0-D3(BJ)": 3.05, "r²SCAN": 3.37}, {"member": "Xe", "note": "In 5 of 5 cells, r²SCAN+rVV10 gives 4.58, 4.99, 4.02, 5.43 and 2.74.", "r²SCAN+rVV10": 4.58, "rev-vdW-DF2": 4.33, "PBE0-D3(BJ)": 4.44, "r²SCAN": 5.03}, {"member": "H₂", "note": "In 5 of 5 cells, r²SCAN+rVV10 gives 0.58, 0.65, 0.45, 0.85 and 0.24.", "r²SCAN+rVV10": 0.58, "rev-vdW-DF2": 0.61, "PBE0-D3(BJ)": 0.55, "r²SCAN": 0.68}, {"member": "HF", "note": "In 5 of 5 cells, r²SCAN+rVV10 gives 0.45, 0.57, 0.22, 0.59 and -0.04. Doubts: the gas sometimes reacted with the film in DFT; in DFT the gas reacts on its path.", "rev-vdW-DF2": 0.58, "PBE0-D3(BJ)": 0.61, "r²SCAN": 0.62}, {"member": "H₂O", "note": "In 5 of 5 cells, r²SCAN+rVV10 gives 0.66, 0.93, 0.42, 0.89 and 0.06. Doubts: the gas sometimes reacted with the film in DFT; a lower path may have been missed.", "PBE0-D3(BJ)": 0.78}, {"member": "NH₃", "note": "In 5 of 5 cells, r²SCAN+rVV10 gives 0.91, 1.48, 0.57, 1.00 and 0.27. Doubts: a lower path may have been missed; a cell's value may be too low.", "rev-vdW-DF2": 0.94, "PBE0-D3(BJ)": 0.94, "r²SCAN": 1.19}, {"member": "CH₄", "note": "In 5 of 5 cells, r²SCAN+rVV10 gives 2.80, 2.86, 2.32, 3.33 and 1.61.", "r²SCAN+rVV10": 2.8, "rev-vdW-DF2": 2.79, "PBE0-D3(BJ)": 2.73, "r²SCAN": 3.13}, {"member": "CO", "note": "Doubts: the gas sometimes reacted with the film in the learned potential; a relaxation failed.", "r²SCAN+rVV10": 1.54, "rev-vdW-DF2": 1.6, "PBE0-D3(BJ)": 1.64, "r²SCAN": 1.84}, {"member": "N₂", "r²SCAN+rVV10": 1.71, "rev-vdW-DF2": 1.75, "PBE0-D3(BJ)": 1.82, "r²SCAN": 2.02}, {"member": "NO", "note": "Doubts: a relaxation is unfinished.", "rev-vdW-DF2": 1.31, "PBE0-D3(BJ)": 1.47, "r²SCAN": 1.54}, {"member": "O₂", "rev-vdW-DF2": 1.31, "PBE0-D3(BJ)": 1.46, "r²SCAN": 1.5}, {"member": "HCl", "note": "In 5 of 5 cells, r²SCAN+rVV10 gives 2.34, 2.73, 2.83, 2.85 and 1.32. Doubts: the gas sometimes reacted with the film in DFT; a lower path may have been missed.", "r²SCAN+rVV10": 2.73, "rev-vdW-DF2": 2.69, "PBE0-D3(BJ)": 2.68, "r²SCAN": 3.07}, {"member": "CO₂", "note": "Doubts: the gas sometimes reacted with the film in DFT.", "r²SCAN+rVV10": 1.39, "rev-vdW-DF2": 1.54, "PBE0-D3(BJ)": 1.58, "r²SCAN": 1.81}, {"member": "Cl₂", "note": "In 5 of 5 cells, r²SCAN+rVV10 gives 2.51, 4.25, 2.64, 4.33 and 1.90. Doubts: the gas sometimes reacted with the film in the learned potential.", "r²SCAN+rVV10": 2.64, "rev-vdW-DF2": 2.64, "PBE0-D3(BJ)": 2.57, "r²SCAN": 3.2}]}, {"quantity": "the barrier to diffusion, which is the highest energy on the lowest endless path minus the lowest site's, in eV", "methods_and_checks": ["Plane-wave PAW DFT in VASP 6.6.1, at Γ, as medians over up to five periodic amorphous cells of about 100 to 150 atoms, each with one whole, neutral molecule or atom of the gas. The cells were quenched by a learned potential, or built by bond switching with an assumed chemistry, and then relaxed by DFT. A learned potential proposed the sites and paths, with N₂ standing in for O₂ and NO, and r²SCAN+rVV10 converged those that decide. The other methods are single points at its structures, and r²SCAN alone lacks long-range dispersion. There is no zero-point or thermal term. Only the whole gas is followed. One that reacts with a film may be held more tightly, or pass through in another form, which these values leave out. r²SCAN+rVV10's medians, with zero-point energy, were compared with measurements by marks that were set beforehand. Plain, melt-quenched amorphous SiO₂ passes, against silica glass. For He, Ne, H₂, O₂, Ar and N₂ the barriers to diffusion are off by 0.11 eV (14%) on average, and the permeabilities, at 200 to 1,000 °C, by a factor of 5. With Kr too, the permeabilities' activation energies are off by 0.16 eV (19%). Ar's barriers are too high, and O₂'s and N₂'s too low. SiO₂ of ordinary density that was built by bond switching is too open: its permeabilities are about 30 times too high, and their activation energies just miss their mark of 25%. A looser set of four barriers to diffusion, whose real films may differ from these cells, is off by 44%, and misses its mark of 35%. He's in amorphous ZrSiO₄ is within 1%, and water's is too low by under 10% in SiO₂ and by about a quarter in porous SiCOH, but H₂'s in hydrogenated carbon is six times too high. Against membranes that probably have pores or defects, with no mark, the activation energies of He and H₂ in SiC:H are six to eight times too high, and in the most methylated SiCOH, He's is about 20% too high and CO₂'s a third of the measured one. So a deposited film may pass a gas far more easily than these cells do. No other member was checked."], "members": [{"member": "He", "note": "In 5 of 5 cells, r²SCAN+rVV10 gives 0.41, 0.50, 0.37, 0.64 and 0.23.", "r²SCAN+rVV10": 0.41, "rev-vdW-DF2": 0.47, "PBE0-D3(BJ)": 0.43}, {"member": "Ne", "note": "In 5 of 5 cells, r²SCAN+rVV10 gives 0.81, 0.90, 0.65, 1.10 and 0.45. Doubts: a cell's value is only a lower bound.", "r²SCAN": 0.84}, {"member": "Ar", "note": "In 5 of 5 cells, r²SCAN+rVV10 gives 2.42, 2.55, 1.99, 3.01 and 1.45.", "r²SCAN+rVV10": 2.42, "rev-vdW-DF2": 2.38, "PBE0-D3(BJ)": 2.48, "r²SCAN": 2.47}, {"member": "Kr", "note": "In 5 of 5 cells, r²SCAN+rVV10 gives 3.31, 3.36, 2.81, 3.66 and 1.86.", "r²SCAN+rVV10": 3.31, "rev-vdW-DF2": 3.17, "PBE0-D3(BJ)": 3.28, "r²SCAN": 3.37}, {"member": "Xe", "note": "In 5 of 5 cells, r²SCAN+rVV10 gives 4.77, 4.73, 4.22, 4.86 and 2.36.", "r²SCAN+rVV10": 4.73, "rev-vdW-DF2": 4.44, "PBE0-D3(BJ)": 4.47, "r²SCAN": 4.75}, {"member": "H₂", "note": "In 5 of 5 cells, r²SCAN+rVV10 gives 0.72, 0.78, 0.59, 0.96 and 0.36.", "PBE0-D3(BJ)": 0.71, "r²SCAN": 0.73}, {"member": "HF", "note": "Doubts: the gas sometimes reacted with the film in DFT; in DFT the gas reacts on its path.", "rev-vdW-DF2": 1.09, "r²SCAN": 1.06}, {"member": "H₂O", "note": "Doubts: the gas sometimes reacted with the film in DFT; a lower path may have been missed.", "r²SCAN+rVV10": 1.3, "rev-vdW-DF2": 1.34, "PBE0-D3(BJ)": 1.36, "r²SCAN": 1.32}, {"member": "NH₃", "note": "In 5 of 5 cells, r²SCAN+rVV10 gives 1.89, 2.34, 2.58, 2.09 and 1.48. Doubts: a lower path may have been missed; a cell's value may be too low.", "r²SCAN+rVV10": 2.09, "rev-vdW-DF2": 2.18, "PBE0-D3(BJ)": 2.03, "r²SCAN": 2.1}, {"member": "CH₄", "note": "In 5 of 5 cells, r²SCAN+rVV10 gives 3.12, 2.77, 2.64, 3.34 and 1.71.", "r²SCAN+rVV10": 2.77, "rev-vdW-DF2": 2.77, "PBE0-D3(BJ)": 2.65, "r²SCAN": 2.79}, {"member": "CO", "note": "Doubts: the gas sometimes reacted with the film in the learned potential; a relaxation failed.", "r²SCAN+rVV10": 1.83, "rev-vdW-DF2": 1.85, "PBE0-D3(BJ)": 1.94, "r²SCAN": 1.89}, {"member": "N₂", "r²SCAN+rVV10": 1.99, "rev-vdW-DF2": 1.99, "PBE0-D3(BJ)": 2.08, "r²SCAN": 2.05}, {"member": "NO", "note": "In 5 of 5 cells, r²SCAN+rVV10 gives 1.62, 1.92, 1.30, 2.38 and 0.96. Doubts: a relaxation is unfinished.", "r²SCAN+rVV10": 1.62, "rev-vdW-DF2": 1.62, "PBE0-D3(BJ)": 1.74, "r²SCAN": 1.66}, {"member": "O₂", "r²SCAN+rVV10": 1.52, "rev-vdW-DF2": 1.56, "PBE0-D3(BJ)": 1.68, "r²SCAN": 1.58}, {"member": "HCl", "note": "In 5 of 5 cells, r²SCAN+rVV10 gives 2.81, 2.94, 3.32, 3.14 and 1.54. Doubts: the gas sometimes reacted with the film in DFT; a lower path may have been missed.", "r²SCAN+rVV10": 2.94, "rev-vdW-DF2": 2.8, "PBE0-D3(BJ)": 2.86, "r²SCAN": 2.96}, {"member": "CO₂", "note": "In 5 of 5 cells, r²SCAN+rVV10 gives 1.93, 2.97, 1.80, 3.12 and 1.37. Doubts: the gas sometimes reacted with the film in DFT.", "r²SCAN+rVV10": 1.93, "rev-vdW-DF2": 1.96, "PBE0-D3(BJ)": 2.03, "r²SCAN": 1.99}, {"member": "Cl₂", "note": "In 5 of 5 cells, r²SCAN+rVV10 gives 3.02, 4.21, 3.15, 4.50 and 1.88. Doubts: the gas sometimes reacted with the film in the learned potential.", "r²SCAN+rVV10": 3.15, "rev-vdW-DF2": 3.08, "PBE0-D3(BJ)": 3.05, "r²SCAN": 3.21}]}]}